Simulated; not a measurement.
{"formula": "CaTi2Pd9", "space_group": "P4/mmm", "property": "Bader charges", "method": {"name": "r²SCAN, with Bader's analysis of the density", "program": "our DFT code", "known_error": "In our tests on over 100 crystals, our DFT code's and VASP's mean charges of an element differed by 0.01 e in the median, and by about 0.3 e at most, in perchlorates, where our DFT code's match a calculation with all the electrons."}, "notes": ["Sites are numbered by element in the order of the structure's list, and are given only where an element's atoms differ by 0.05 e or more.", "A Bader charge is not an oxidation state: in a salt it's usually smaller, and in an alloy it also counts how the atoms share the space.", "Our own script averages the atoms' charges, and gives any maximum of the density on a bond between two like atoms of a non-metal or metalloid to those atoms.", "Electrons between the atoms, as in an electride, count as an atom's unless the density has a maximum there."], "structure": {"cell": {"a": 3.952, "c": 11.917}, "sites": [["Ca", "1a", 0, 0, 0], ["Ti", "2g", 0, 0, 0.3342], ["Pd", "1c", 0.5, 0.5, 0], ["Pd", "2e", 0, 0.5, 0.5], ["Pd", "2h", 0.5, 0.5, 0.341], ["Pd", "4i", 0, 0.5, 0.1833]], "relaxed_in": "r²SCAN", "starting_structure": "a calculated one from the Alexandria database"}, "values": {"mean_charges_e": {"Ca": 1.31, "Ti": 1.59, "Pd": -0.5}, "charges_of_unlike_sites_e": {"Pd1": -0.55, "Pd2": -0.51, "Pd3": -0.46, "Pd4": -0.5}, "mean_basin_volumes_Å3": {"Ca": 11.3, "Ti": 9.6, "Pd": 17.3}}, "ground_state": {"method": "r²SCAN", "program": "our DFT code", "energy_above_hull_meV_per_atom": 5, "magnetic_order": "none"}, "run_times": {"this_property": ["Our DFT code, r²SCAN single point with Bader charges (12 atoms, 486 k-points): 41 s on 4 vCPUs (AMD EPYC)."]}}